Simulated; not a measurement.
{"formula": "Nb2VSe4", "space_group": "C2/m", "property": "phonon-limited electrical resistivity", "method": {"name": "Harmonic phonons and their coupling to each spin's electrons by linear response in PBEsol, without spin–orbit coupling, and then the Boltzmann equation with the spins held in the ground state's order, whose result our own script scales to the converged plasma energies", "program": "dft", "known_error": "It leaves out magnons and disorder of the spins, and in our tests it gave 0.24 to 0.79 times the measured resistivities of seven magnets that are ordered at 300 K, and Fe's current a polarisation of 21%, against 77% measured in a film (arXiv:2412.20531)."}, "notes": ["The mesh of phonons stands for a supercell 11 Å wide.", "Magnons and disorder of the spins are left out. They add to the resistivity and mix the two spins' currents, the more so the nearer the ordering temperature is, which isn't calculated here.", "A magnet's phonons are interpolated plainly, with no correction from the mesh for the Fermi surface, which can put λ a fifth or more off.", "These numbers are for spins that are held in order, which can itself make directions differ. If the real crystal orders only below 300 K, or not at all, then at 300 K its current isn't polarised, and any disordered moments may scatter more than the phonons do.", "It's in PBEsol since we don't run r²SCAN's linear response on magnets.", "The remaining notes are on the crystal's structure and ground state.", "Without a U, r²SCAN can turn an insulating sulfide or selenide with moments into a metal, as r²SCAN did GaV₄S₈ in our tests, though most such metals had no gap in HSE06 either.", "r²SCAN can give a metal moments that are too large, or that the real one lacks, and can choose the wrong order."], "caution": "Some of these results are doubtful; see the notes after them.", "structure": {"cell": {"a": 13.822, "b": 3.533, "c": 6.338, "beta": 115.88}, "sites": [["Nb", "4i", 0.2563, 0, 0.321], ["V", "2a", 0, 0, 0], ["Se", "4i", 0.1024, 0, 0.447], ["Se", "4i", 0.3632, 0, 0.022]], "relaxed_in": "r²SCAN", "starting_structure": "a calculated one from the Materials Project"}, "values": {"resistivity_300K_microohm_cm": 260, "principal_resistivity_300K_microohm_cm": [190, 250, 420], "current_weighted_mean_free_path_300K_nm": 1.7, "size_of_the_currents_spin_polarisation_percent": 0, "carriers_by_spin": {"each": {"plasma_energy_eV": 1.1, "states_at_fermi_level_per_eV_per_atom": 0.32, "electron_phonon_coupling_lambda": 0.55, "transport_electron_phonon_coupling": 0.59}}}, "ground_state": {"method": "r²SCAN", "program": "dft", "energy_above_hull_meV_per_atom": 16, "magnetic_order": "antiferromagnetic"}, "notes_on_the_results": {"notes": ["The values aren't for the structure given, but for the one to which it relaxes again in PBEsol, where its volume is 5.7% smaller and its cell's proportions change by 2%. The moments within its atoms' spheres are 24% below the ground state's.", "The resistivity that is given without an axis is the inverse of the conductivity's mean over directions, any mean free path is a mean too, and each plasma energy a root mean square. The mean free path is so short that a real crystal's resistivity would begin to saturate.", "The two spins conduct alike along every direction, so the current isn't polarised.", "Any mean free path isn't scaled to the converged plasma energies, and its convergence wasn't checked. With an eighth of the points on the mesh for the Fermi surface, the resistivity differs by up to 4%. For any spin that carries much of the current, the full mesh's density of states is within 3% of the converged one. The phonons' own mesh wasn't refined. At q = (0, 0, 0.5), q = (0.25, 0.25, −0.5), q = (0.75, −0.25, 0) and q = (1, 0, 0) in the reciprocal axes of the cell that is given, where a distortion would double the magnetic cell, the phonons are merely interpolated, so an instability there could be missed.", "The remaining notes are on the crystal's structure and ground state.", "In its magnetic order, a distortion shifts atoms by up to 0.01 Å, which is averaged out in the structure that is given."]}, "run_times": {"this_property": ["PBEsol single point (14 atoms, 48 k-points, spin-polarised): 13 s on 4 vCPUs (Intel Xeon).", "PBEsol single point (14 atoms, 336 k-points, spin-polarised): 23 s on 16 vCPUs (Intel Xeon).", "PBEsol relaxation (14 atoms, 150 k-points, spin-polarised, 7 steps): 26 s on 16 vCPUs (Intel Xeon).", "PBEsol DFPT electron–phonon coupling with its ground state and Boltzmann resistivity (14 atoms, 216 k-points, 8-point q-mesh, 4,096-point fine k- and q-mesh, spin-polarised): 6.7 h on 60 vCPUs (Intel Xeon).", "Together these used 401 vCPU-hours."]}}